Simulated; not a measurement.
{"formula": "CuFe5O8", "space_group": "F-43m", "property": "orbital make-up of the electronic states", "method": {"name": "r²SCAN+U (U = 2.5 eV on Fe), with Löwdin's projections of the states", "program": "our DFT code", "known_error": "In our tests on eleven compounds of Cr to Ni, VASP's U, which acts on other orbitals than our DFT code's, gave the d states 1 to 9 points more of the valence edge, in one made the lowest empty state another band's, and moved the d states' centre up by up to 0.4 eV and the anion's p down by up to 0.6 in the five where those were compared, while another choice of orbitals often changes a share by 10 to 60% of itself."}, "notes": ["Our DFT code projects the states on free atoms' orbitals, made orthogonal by Löwdin's method, and our own script averages over energy, so counts and shares are approximate.", "A shell's centre is the mean energy of the middle 80% of its filled states, over all its element's atoms, and its marks are the means around their 10% and 90% points. Its count includes its share of the bonds, so a formally empty shell has one too.", "What a shell has below the lowest energy that is counted, as in the 2s bands of N, O and F, is left out, so its count can be short.", "Energies are from the valence-band top, and states are counted down to −12 eV. A shell may have gaps between its marks, so its centre is a mean and needn't be a level. Weight in a distant band can pull a mark far out, and the centre too.", "The U lowers the filled states of the shell that it acts on and raises the empty ones, so these figures depend on its size.", "The shares of the highest filled and the lowest empty state are means over any states that are degenerate with them. Those within 0.3 eV can differ, since a flatter band nearby can outweigh that state.", "The rest of the states lies in shells that aren't named, such as most elements' outer s, or in no orbital, as between the atoms. Most metals' empty p shells aren't projected on, so their neighbours' counts and shares take in part of that weight.", "The remaining notes are on the crystal's structure and ground state.", "r²SCAN binds monovalent Cu in oxides too weakly against divalent Cu and the metal, by about 0.1 eV for each Cu atom in our test against measurement. So it makes Cu₂O unstable against CuO and Cu, though the real one is stable.", "r²SCAN+U can choose the wrong magnetic order, or give one to a crystal that really has none."], "caution": "The crystal's structure or ground state is in some doubt; see the notes after the results.", "structure": {"cell": {"a": 8.433}, "sites": [["Cu", "4a", 0, 0, 0], ["Fe", "4c", 0.25, 0.25, 0.25], ["Fe", "16e", 0.6276, 0.6276, 0.6276], ["O", "16e", 0.3813, 0.3813, 0.3813], ["O", "16e", 0.8644, 0.8644, 0.8644]], "relaxed_in": "r²SCAN+U (U = 2.5 eV on Fe)", "starting_structure": "a calculated one from the Alexandria database"}, "values": {"filled_shells": {"Cu 3d": {"electrons_per_atom": 9.6, "centre_eV": -0.88, "lower_mark_eV": -3.8, "upper_mark_eV": -0.2}, "Fe 3d": {"electrons_per_atom": 5.7, "centre_eV": -7.17, "lower_mark_eV": -8.7, "upper_mark_eV": -3.4}, "O 2p": {"electrons_per_atom": 5.2, "centre_eV": -4.82, "lower_mark_eV": -7.8, "upper_mark_eV": -2.5}}, "shares_within_0.3_eV_of_the_valence_band_top_percent": {"Cu 3d": 72, "O 2p": 14, "Fe 3d": 11, "the rest": 3}, "shares_within_0.3_eV_of_the_conduction_band_bottom_percent": {"Fe 3d": 93, "O 2p": 3, "Cu 3d": 3, "the rest": 1}, "shares_of_the_highest_filled_state_percent": {"Cu 3d": 72, "O 2p": 16, "Fe 3d": 9, "the rest": 4}, "shares_of_the_lowest_empty_state_percent": {"Fe 3d": 94, "Cu 3d": 5, "the rest": 1}, "other_spins_edge_below_the_valence_band_top_eV": 0.26, "other_spins_edge_above_the_conduction_band_bottom_eV": 0.52, "top_and_bottom_have_opposite_spins": false}, "ground_state": {"method": "r²SCAN+U", "program": "our DFT code", "energy_above_hull_meV_per_atom": 56, "magnetic_order": "ferrimagnetic"}, "notes_on_the_results": {"notes": ["The remaining notes are on the crystal's structure and ground state.", "Learned potentials relaxed some other structures of this formula and put them higher, and DFT didn't calculate them, so one may still be lower.", "The electrons with a U may settle in several states, and this is the lowest that a search found in this cell.", "The crystal has moments on Cu, which has no U, and in our tests on such compounds so narrow a gap in r²SCAN+U was typically a seventh of HSE06's."]}, "run_times": {"this_property": ["Our DFT code, r²SCAN+U single point with density of states (14 atoms, 6×6×6 k-mesh, 12×12×12 k-mesh for the density of states, spin-polarised): 34 s on 16 vCPUs (AMD EPYC)."]}}